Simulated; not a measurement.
{"formula": "AuSbSe3", "space_group": "C2/m", "property": "Bader charges", "method": {"name": "r²SCAN+rVV10, with Bader's analysis of the density", "program": "our DFT code", "known_error": "In our tests on over 100 crystals, our DFT code's and VASP's mean charges of an element differed by 0.01 e in the median, and by about 0.3 e at most, in perchlorates, where our DFT code's match a calculation with all the electrons."}, "notes": ["Sites are numbered by element in the order of the structure's list, and are given only where an element's atoms differ by 0.05 e or more.", "A Bader charge is not an oxidation state: in a salt it's usually smaller, and in an alloy it also counts how the atoms share the space.", "Our own script averages the atoms' charges, and gives any maximum of the density on a bond between two like atoms of a non-metal or metalloid to those atoms.", "The values leave out spin–orbit coupling.", "The remaining notes are on the crystal's structure and ground state.", "Without spin–orbit coupling, a narrow gap in r²SCAN+rVV10 of a compound of Sb, Te, Hg or Tl can be too wide as well as too narrow."], "structure": {"cell": {"a": 7.119, "b": 11.38, "c": 7.518, "beta": 117.78}, "sites": [["Au", "4g", 0, 0.1718, 0], ["Sb", "4h", 0, 0.1772, 0.5], ["Se", "4i", 0.0276, 0, 0.2177], ["Se", "8j", 0.0446, 0.3273, 0.2581]], "relaxed_in": "r²SCAN+rVV10", "starting_structure": "a calculated one from the Open Quantum Materials Database"}, "values": {"mean_charges_e": {"Au": 0.16, "Sb": 1.02, "Se": -0.39}, "charges_of_unlike_sites_e": {"Se1": -0.31, "Se2": -0.43}, "mean_basin_volumes_Å3": {"Au": 22.1, "Sb": 21.8, "Se": 30.2}}, "ground_state": {"method": "r²SCAN+rVV10", "program": "our DFT code", "energy_above_hull_meV_per_atom": 58, "magnetic_order": "none"}, "run_times": {"this_property": ["Our DFT code, r²SCAN+rVV10 single point with Bader charges (10 atoms, 160 k-points): 13 s on 16 vCPUs (AMD EPYC)."]}}